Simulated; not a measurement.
{"formula": "NaBePO4", "space_group": "P2_1/c", "property": "formation and cohesive energy", "units": {"formation energy": "eV per atom", "cohesive energy": "eV per atom"}, "notes": ["These energies are for 0 K, without zero-point motion, and without spin–orbit coupling unless their method names it.", "The starting structure is a measured one from the Crystallography Open Database, with 84 atoms in the primitive cell.", "A method without structure_from relaxed the crystal itself. Its time sums all of its runs on this crystal, with any search of magnetic orders. A method with structure_from starts from that ground state, whose runs its time leaves out, and so does one with relaxed_again_from, which then relaxes the crystal by its own method. Runs on elements and free atoms, which many crystals share, are mostly left out too. Machines differ, so like runs' times can differ severalfold. K-points are counted before symmetry."], "calculated": {"the local density approximation": [{"method": "LDA", "program": "dft", "notes": ["Its PAW files were made for PBE, and in tests two programs' LDA formation energies typically differed by 0.01 eV per atom, and by 0.02 in oxides."], "values": {"formation energy": -2.772}, "vCPU_hours": 0.41, "longest_run": "LDA single point with band energies (84 atoms, 12 k-points, bands at 26 k-points): 26 s on 16 vCPUs (AMD EPYC)"}], "GGAs": [{"method": "BLYP", "program": "dft", "values": {"formation energy": -2.541}, "vCPU_hours": 0.71, "longest_run": "BLYP single point with band energies (84 atoms, 12 k-points, bands at 43 k-points): 85 s on 16 vCPUs (Intel Xeon)"}, {"method": "PBE", "program": "dft", "values": {"formation energy": -2.449}, "vCPU_hours": 0.49, "longest_run": "PBE single point with band energies (84 atoms, 12 k-points, bands at 43 k-points): 41 s on 16 vCPUs (AMD EPYC)"}, {"method": "PBEsol", "program": "dft", "values": {"formation energy": -2.523}, "vCPU_hours": 0.53, "longest_run": "PBEsol single point with band energies (84 atoms, 12 k-points, bands at 43 k-points): 34 s on 16 vCPUs (AMD EPYC)"}, {"method": "revPBE", "program": "dft", "values": {"formation energy": -2.317}, "vCPU_hours": 0.7, "longest_run": "revPBE single point with band energies (84 atoms, 12 k-points, bands at 43 k-points): 86 s on 16 vCPUs (Intel Xeon)"}, {"method": "RPBE", "program": "dft", "values": {"formation energy": -2.306}, "vCPU_hours": 0.51, "longest_run": "RPBE single point with band energies (84 atoms, 12 k-points, bands at 43 k-points): 29 s on 16 vCPUs (AMD EPYC)"}], "GGAs with dispersion forces": [{"method": "PBE+D3", "program": "dft", "values": {"formation energy": -2.493}, "vCPU_hours": 0.6, "longest_run": "PBE+D3 single point (84 atoms, 12 k-points, spin-polarised): 40 s on 16 vCPUs (AMD EPYC)"}, {"method": "revPBE+D3", "program": "dft", "values": {"formation energy": -2.399}, "vCPU_hours": 0.47, "longest_run": "revPBE+D3 single point with band energies (84 atoms, 12 k-points, bands at 43 k-points): 34 s on 16 vCPUs (AMD EPYC)"}], "meta-GGAs": [{"method": "r²SCAN", "program": "dft", "values": {"formation energy": -2.673, "cohesive energy": 5.48}, "vCPU_hours": 0.5, "longest_run": "r²SCAN single point with band energies (84 atoms, 12 k-points, bands at 43 k-points): 41 s on 16 vCPUs (AMD EPYC)"}, {"method": "r²SCAN+D3", "program": "dft", "values": {"formation energy": -2.699}, "vCPU_hours": 0.5, "longest_run": "r²SCAN+D3 single point with band energies (84 atoms, 12 k-points, bands at 26 k-points): 31 s on 16 vCPUs (AMD EPYC)"}, {"method": "r²SCAN+D4", "program": "dft", "values": {"formation energy": -2.705}, "vCPU_hours": 0.56, "longest_run": "r²SCAN+D4 relaxation (84 atoms, 12 k-points, 6 steps): 41 s on 16 vCPUs (Intel Xeon)"}, {"method": "r²SCAN+rVV10", "program": "dft", "values": {"formation energy": -2.709, "cohesive energy": 5.56}, "vCPU_hours": 0.53, "longest_run": "r²SCAN+rVV10 relaxation (84 atoms, 12 k-points, 6 steps): 42 s on 16 vCPUs (Intel Xeon)"}], "hybrid functionals": [{"method": "B3LYP", "program": "dft", "values": {"formation energy": -2.687}, "vCPU_hours": 2.2, "longest_run": "r²SCAN single point with band energies (84 atoms, 12 k-points, bands at 43 k-points): 2.1 min on 16 vCPUs (Intel Xeon)"}, {"method": "HSE06", "program": "dft", "values": {"formation energy": -2.576}, "vCPU_hours": 1.3, "longest_run": "HSE06 relaxation (84 atoms, 4 k-points, 5 steps): 87 s on 16 vCPUs (AMD EPYC)"}, {"method": "HSE06+D3", "program": "dft", "values": {"formation energy": -2.622}, "vCPU_hours": 1.6, "longest_run": "HSE06+D3 relaxation (84 atoms, 4 k-points, 5 steps): 87 s on 16 vCPUs (AMD EPYC)"}, {"method": "HSEsol", "program": "dft", "values": {"formation energy": -2.648}, "vCPU_hours": 6.7, "longest_run": "HSEsol relaxation (84 atoms, 4 k-points, 6 steps): 15 min on 16 vCPUs (AMD EPYC)"}, {"method": "PBE0", "program": "dft", "values": {"formation energy": -2.581}, "vCPU_hours": 1.4, "longest_run": "PBE0 relaxation (84 atoms, 4 k-points, 5 steps): 90 s on 16 vCPUs (AMD EPYC)"}, {"method": "r²SCAN0", "program": "dft", "values": {"formation energy": -2.732}, "vCPU_hours": 1.3, "longest_run": "r²SCAN0 relaxation (84 atoms, 4 k-points, 5 steps): 76 s on 16 vCPUs (AMD EPYC)"}, {"method": "r²SCANh", "program": "dft", "values": {"formation energy": -2.697}, "vCPU_hours": 1.6, "longest_run": "r²SCANh relaxation (84 atoms, 4 k-points, 5 steps): 2.6 min on 16 vCPUs (AMD EPYC)"}]}, "notes_on_the_results": {"notes_on_several_methods": [{"methods": "all", "note": "Its formation energy is from bcc Na (space group Im-3m), hcp Be (space group P6_3/mmc), black P (space group Cmce; measured enthalpies usually start from red P or else from white P, which lies higher) and O₂ molecules."}]}}